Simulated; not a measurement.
{"what": "The passage of one Fe atom through monolayer 1H-MoS₂ with O in place of one S of the upper face.", "series": ["Metals through monolayer 1H-MoS₂ with O in place of one S of the upper face (the metal changes)", "Fe through openings in monolayer 1H-MoS₂ (the opening changes)", "Fe through sheets with O in place of one chalcogen of the upper face (the sheet changes)"], "method": "Plane-wave PAW DFT in our DFT code, with a smooth cutoff about 540 eV, Gaussian smearing of 0.01 eV, a dipole correction and a search for lower electronic states at each minimum and top. Structures, and every value that names no other method, are from r²SCAN+rVV10 on Γ alone, at its own lattice constant. The values of HSE06+rVV10, rev-vdW-DF2, RPBE are single points at those structures, and not their own minima or saddles. HSE06's rVV10 has our DFT code's own fitted damping. RPBE has no dispersion. Each value under energies includes the change that r²SCAN+rVV10 gave on a Γ-centred 3×3 k-mesh. The periodic cell is neutral, with one guest, and the sheet free-standing, with no substrate, metal film or field. Energies are static, with no zero-point or thermal terms, and with collinear spin and no spin–orbit coupling.", "search": "The learned potential PET-MAD-S 1.6 proposed the structures: it dropped the atom on up to ten spots of each face (or of one, where they're alike) and put it at 16 random places in the sheet, all within 2.4 Å of the defect's middle, and relaxed 14 ways through, of which 3 had their minima relaxed in DFT. The minima and tops given here were then relaxed in r²SCAN+rVV10, with every atom free and the cell fixed, the tops by a climbing elastic band. The atom was also dropped into the widest channel in r²SCAN+rVV10 itself. The path is the lowest over all those hops, which may be joined through copies by symmetry. Hops that looked far lower than the highest weren't climbed. No path was tried on which the atom stays behind in place of one of the sheet's, so a lower route may exist. The landings and the path were chosen on the coarser k-mesh. In choosing the deepest minimum, one more within 0.15 eV of the lowest was also compared on the finer one.", "lab_check": "The barriers are unchecked, as we found no measured one for a metal's passage through a known opening. Against related measurements, mostly on supported sheets or bulk crystals, r²SCAN+rVV10 missed two of our marks. Taking a top under the free atom's energy plus 0.3 eV as passable, it gave 4 of 5 reported outcomes (3 of them inferred with DFT's help), but not the only one that was blocked, Au at bilayer silica. For K on graphene it gave a binding 46% (0.46 eV) stronger, and a height just over 7% lower, than those on graphite, against marks of 25% and 7%. It met our marks on 6 bond lengths in graphene's holes (1.2% off on average; 4 are EXAFS fits of N-doped carbon powders) and on adatoms' sites and magnetism (5 of 6 right, but not Co's site).", "known_errors": "The search can miss a lower path or minimum. A second one, with other random starts and twice the effort, moved 5 of 58 random cases' barriers by over 0.1 eV: one down by 0.4 eV (53%), and four up by 8 to 14%. Another learned potential led DFT to a barrier over 0.1 eV lower in 2 of 27 (by 4 to 5%), and to such a deeper minimum in 1 of 28 (by 7% of its binding). Cells about twice as large moved 10 barriers by 0.05 eV on average (1.5% of their mean, but 45% of the smallest), and their binding energies by up to 7%, though the cases that depend most on the k-mesh weren't among them. In 4 cases VASP, on the same structures, differed by up to 0.02 eV in the barrier (at most 8%) and up to 0.13 eV in the binding energy (29% of that one).", "definitions": "A minimum counts if the guest has pulled none of the sheet's atoms from its place and lies within 3.2 Å of the defect's axis, or else only where no other was found. A landing is the lowest such one that an atom dropped from that side relaxed into, which can lie within the sheet, or at which the proposed paths stopped at over 2.1 Å from the middle on that side, if the way from there has the same top. A barrier is the path's top over that landing, so it leaves out the energy to get away again afterwards. The binding energy is the free atom's and the empty sheet's, less that of the deepest minimum that counts, which needn't lie on the path. A height is over the sheet's middle plane, as that lies about the atom. The solid metal is bcc Fe.", "empty_sheet": {"cell": "Mo27S53O1", "unstrained_lattice_constant_A": 3.172, "faces_are_alike": false, "widest_straight_channel_radius_to_the_nuclei_A": 1.78, "cell_moment_muB": {"r²SCAN+rVV10": 0.0, "HSE06+rVV10": 0.0, "rev-vdW-DF2": 0.0, "RPBE": 0.0}, "highest_filled_and_lowest_empty_level_from_the_upper_vacuum_eV": {"r²SCAN+rVV10": [-6.13, -4.46], "HSE06+rVV10": [-6.46, -4.34]}, "about": "This is the lowest form that was found from starts near the plain cut. One whose atoms have hopped to other sites could be lower.", "largest_move_as_the_opening_relaxed_A": 0.18}, "free_atom_moment_muB": {"r²SCAN+rVV10": 4.0, "HSE06+rVV10": 4.0, "rev-vdW-DF2": 4.0, "RPBE": 4.0}, "energies": {"barrier_from_above_eV": {"r²SCAN+rVV10": 2.79, "HSE06+rVV10": 3.0, "rev-vdW-DF2": 2.54, "RPBE": 2.87}, "barrier_from_below_eV": {"r²SCAN+rVV10": 2.9, "HSE06+rVV10": 2.8, "rev-vdW-DF2": 2.74, "RPBE": 3.1}, "binding_energy_eV": {"r²SCAN+rVV10": 2.1, "HSE06+rVV10": 1.06, "rev-vdW-DF2": 2.32, "RPBE": 1.61}, "top_over_the_free_atom_eV": {"r²SCAN+rVV10": 0.8, "HSE06+rVV10": 1.74, "rev-vdW-DF2": 0.43, "RPBE": 1.5}, "deepest_minimum_over_the_solid_metal_eV": {"r²SCAN+rVV10": 2.78}, "top_over_the_solid_metal_eV": {"r²SCAN+rVV10": 5.69}, "deepest_minimum_over_an_adatom_on_the_perfect_sheet_eV": {"r²SCAN+rVV10": -0.03, "HSE06+rVV10": -0.02, "rev-vdW-DF2": -0.03, "RPBE": -0.04}, "top_over_an_adatom_on_the_perfect_sheet_eV": {"r²SCAN+rVV10": 2.88, "HSE06+rVV10": 2.78, "rev-vdW-DF2": 2.71, "RPBE": 3.07}}, "agreement": {"barrier_from_above": "The 4 functionals span 0.46 eV (16% of r²SCAN+rVV10's value), and agree on the sign.", "binding_energy": "The 4 functionals span 1.26 eV (60% of r²SCAN+rVV10's value), and agree on the sign.", "top_over_the_free_atom": "The 4 functionals span 1.31 eV (164% of r²SCAN+rVV10's value), and agree on the sign."}, "rates": {"about": "log₁₀ of the passages a second of an atom at the upper landing, by Arrhenius's law with an assumed, and not calculated, attempt frequency of 10¹³ per second. It leaves out getting away on the far side, and the atom's leaving by easier ways.", "at_100_C": {"r²SCAN+rVV10": -24.7, "HSE06+rVV10": -27.5, "rev-vdW-DF2": -21.3, "RPBE": -25.8, "spread_in_decades": 6.2}, "at_400_C": {"r²SCAN+rVV10": -7.9, "HSE06+rVV10": -9.5, "rev-vdW-DF2": -6.0, "RPBE": -8.5, "spread_in_decades": 3.4}}, "landing_from_above": {"height_A": 2.44, "nearest_neighbours_A": {"O": [2.02], "S": [2.16, 2.16], "Mo": [2.53]}, "guest_hirshfeld_moment_muB": 2.73, "guest_bader_charge_e": 0.86, "largest_move_of_a_sheet_atom_A": 0.14, "cell_moment_muB": {"r²SCAN+rVV10": 2.0, "HSE06+rVV10": 2.0, "rev-vdW-DF2": 2.0, "RPBE": 2.0}, "highest_filled_and_lowest_empty_level_from_the_upper_vacuum_eV": {"r²SCAN+rVV10": [-4.6, -4.19], "HSE06+rVV10": [-4.78, -4.05]}}, "landing_from_below": {"height_A": -2.53, "nearest_neighbours_A": {"S": [2.15, 2.15, 2.15], "Mo": [2.52]}, "guest_hirshfeld_moment_muB": 2.41, "guest_bader_charge_e": 0.72, "largest_move_of_a_sheet_atom_A": 0.18, "cell_moment_muB": {"r²SCAN+rVV10": 2.0, "HSE06+rVV10": 2.0, "rev-vdW-DF2": 2.0, "RPBE": 2.0}, "highest_filled_and_lowest_empty_level_from_the_upper_vacuum_eV": {"r²SCAN+rVV10": [-5.31, -4.46], "HSE06+rVV10": [-5.37, -4.34]}}, "top_of_the_path": {"height_A": -0.02, "nearest_neighbours_A": {"O": [2.1], "Mo": [2.21, 2.21, 2.23], "S": [2.36, 2.36, 2.36, 2.36, 2.43]}, "guest_hirshfeld_moment_muB": 1.78, "guest_bader_charge_e": 0.64, "largest_move_of_a_sheet_atom_A": 0.43, "cell_moment_muB": {"r²SCAN+rVV10": 2.0, "HSE06+rVV10": 2.0, "rev-vdW-DF2": 2.0, "RPBE": 2.0}, "highest_filled_and_lowest_empty_level_from_the_upper_vacuum_eV": {"r²SCAN+rVV10": [-5.06, -4.68], "HSE06+rVV10": [-5.46, -4.6]}, "energy_of_bending_the_sheet_alone_eV": 4.24}, "path": {"about": "From above to below, in r²SCAN+rVV10, without the finer mesh. Energies count from the landing from above, and the images' include the smearing's entropy.", "steps": [{"minimum_eV": 0.0, "height_A": 2.44, "nearest_neighbours_A": {"O": [2.02], "S": [2.16, 2.16], "Mo": [2.53]}}, {"hop": "not climbed, as it looked far lower than the highest"}, {"minimum_eV": 0.12, "height_A": 2.17, "nearest_neighbours_A": {"O": [1.84], "S": [2.31, 2.32], "Mo": [2.51]}}, {"hop": "climbed", "top_eV": 2.82, "images_height_A": [2.17, 2.42, 2.14, 1.05, -0.02, -0.99, -2.19, -2.65, -2.53], "images_eV": [0.12, 0.02, 0.26, 1.64, 2.82, 2.02, 0.08, 0.72, -0.12], "images_cell_moment_muB": [4.0, 2.0, 2.0, 2.0, 2.0, 2.0, 2.0, 2.0, 2.0], "its_dips_relaxed": [{"minimum_eV": 0.0, "height_A": 2.44, "nearest_neighbours_A": {"O": [2.02], "S": [2.16, 2.16], "Mo": [2.53]}}, {"minimum_eV": -0.03, "height_A": -2.34, "nearest_neighbours_A": {"S": [2.1, 2.1, 2.1], "Mo": [2.93, 2.93, 2.97]}}]}, {"minimum_eV": -0.12, "height_A": -2.53, "nearest_neighbours_A": {"S": [2.15, 2.15, 2.15], "Mo": [2.52]}}], "crosses_this_far_from_the_axis_A": 1.8, "higher_paths_tops_eV": [3.19]}, "structures": {"about": "Cartesian positions in Å, from r²SCAN+rVV10, of the guest and of 24 of the sheet's atoms about its way.", "cell": [[14.276, 8.242, 0.0], [-14.276, 8.242, 0.0], [0.0, 0.0, 17.0]], "empty": ["Mo 3.16 -1.82 -0.02", "Mo 1.52 0.88 -0.08", "S 3.10 0.01 1.53", "S 3.17 0.01 -1.58", "Mo -1.52 0.88 -0.08", "O 0.00 0.00 1.00", "S 0.00 0.00 -1.73", "S -1.55 2.68 1.53", "S -1.60 2.74 -1.58", "Mo 0.00 3.64 -0.02", "S 1.55 2.68 1.53", "S 1.60 2.74 -1.58", "Mo -1.57 -4.56 0.00", "Mo -3.16 -1.82 -0.02", "S -1.54 -2.68 1.53", "S -1.57 -2.75 -1.58", "Mo 0.00 -1.75 -0.08", "S 1.54 -2.68 1.53", "S 1.57 -2.75 -1.58", "S -4.73 -2.73 1.56", "S -4.76 -2.75 -1.55", "Mo -4.74 0.92 0.00", "S -3.10 0.01 1.53", "S -3.17 0.01 -1.58"], "landing_from_above": ["Fe 0.00 -1.50 2.39", "Mo 3.18 -1.82 -0.02", "Mo 1.54 0.89 -0.08", "S 3.11 0.01 1.53", "S 3.18 0.01 -1.58", "Mo -1.54 0.89 -0.08", "O 0.00 0.00 1.05", "S 0.00 0.01 -1.72", "S -1.56 2.69 1.52", "S -1.60 2.74 -1.59", "Mo 0.00 3.65 -0.03", "S 1.56 2.69 1.52", "S 1.60 2.74 -1.59", "Mo -1.57 -4.58 0.01", "Mo -3.18 -1.82 -0.02", "S -1.62 -2.72 1.64", "S -1.59 -2.76 -1.58", "Mo 0.00 -1.77 -0.13", "S 1.62 -2.72 1.64", "S 1.59 -2.76 -1.58", "S -4.75 -2.74 1.56", "S -4.77 -2.75 -1.56", "Mo -4.74 0.92 0.00", "S -3.11 0.01 1.53", "S -3.18 0.02 -1.58"], "landing_from_below": ["Fe 0.00 -1.87 -2.65", "Mo 3.17 -1.81 -0.04", "Mo 1.54 0.88 -0.09", "S 3.10 0.00 1.52", "S 3.19 0.03 -1.59", "Mo -1.54 0.88 -0.09", "O 0.00 -0.01 0.94", "S 0.00 0.13 -1.87", "S -1.55 2.67 1.53", "S -1.61 2.76 -1.57", "Mo 0.00 3.64 -0.01", "S 1.55 2.67 1.53", "S 1.61 2.76 -1.57", "Mo -1.57 -4.59 -0.01", "Mo -3.17 -1.81 -0.04", "S -1.53 -2.67 1.47", "S -1.68 -2.81 -1.70", "Mo 0.00 -1.75 -0.13", "S 1.53 -2.67 1.47", "S 1.68 -2.81 -1.70", "S -4.72 -2.73 1.56", "S -4.79 -2.75 -1.55", "Mo -4.75 0.92 0.01", "S -3.10 0.00 1.52", "S -3.19 0.03 -1.59"], "top_of_the_path": ["Fe -1.57 -0.91 -0.07", "Mo 3.24 -1.88 -0.03", "Mo 1.52 0.88 -0.07", "S 3.09 -0.02 1.52", "S 3.17 0.00 -1.58", "Mo -1.52 1.30 -0.08", "O 0.01 0.00 0.97", "S -0.01 0.00 -1.69", "S -1.56 2.90 1.60", "S -1.60 2.97 -1.68", "Mo -0.01 3.75 -0.03", "S 1.53 2.69 1.52", "S 1.58 2.75 -1.58", "Mo -1.57 -4.59 0.00", "Mo -3.50 -2.02 -0.01", "S -1.54 -2.69 1.47", "S -1.57 -2.76 -1.53", "Mo 0.37 -1.97 -0.08", "S 1.74 -2.80 1.60", "S 1.78 -2.87 -1.68", "S -4.92 -2.84 1.65", "S -4.94 -2.85 -1.62", "Mo -4.77 0.93 0.00", "S -3.10 0.01 1.47", "S -3.17 0.02 -1.53"]}, "run_times": ["relaxation with r²SCAN+rVV10 in our DFT code (3 atoms): 6 s on 8 vCPUs (AMD EPYC).", "starting structures, relaxed by the learned potential PET-MAD-S 1.6 (81 atoms): 47 s on 4 vCPUs (AMD EPYC).", "r²SCAN+rVV10 relaxations in our DFT code, with searches for lower electronic states, 24 runs (81 to 82 atoms): 110 to 1,007 s each on 16 vCPUs (AMD EPYC, Intel Xeon).", "a search for resting places and paths, by the learned potential PET-MAD-S 1.6 (82 atoms): 1,445 s on 8 vCPUs (Intel Xeon).", "r²SCAN+rVV10 climbing elastic band in our DFT code, with a search for lower electronic states at its top, 5 runs (82 atoms): 1,658 to 2,806 s each on 16 vCPUs (AMD EPYC).", "single points in our DFT code, with searches for lower electronic states, by r²SCAN+rVV10, rev-vdW-DF2, RPBE, 6 runs (1 to 82 atoms): 355 to 803 s each on 16 vCPUs (AMD EPYC, Intel Xeon 6975P-C).", "HSE06+rVV10 single point in our DFT code, started from r²SCAN+rVV10's, with searches for lower electronic states, 5 runs (1 to 82 atoms): 24 to 58 s each on one H200.", "single points in our DFT code, with searches for lower electronic states, by r²SCAN+rVV10 (81 atoms): 217 s on 16 vCPUs (AMD EPYC).", "r²SCAN+rVV10 relaxation of the solid metal in our DFT code (1 atoms): 13 s on 8 vCPUs (AMD EPYC)."]}